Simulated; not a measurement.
{"formula": "Sc4COS2", "space_group": "P2/m", "property": "Bader charges", "method": {"name": "r²SCAN, with Bader's analysis of the density", "program": "our DFT code", "known_error": "In our tests on over 100 crystals, our DFT code's and VASP's mean charges of an element differed by 0.01 e in the median, and by about 0.3 e at most, in perchlorates, where our DFT code's match a calculation with all the electrons."}, "notes": ["A Bader charge is not an oxidation state: in a salt it's usually smaller, and in an alloy it also counts how the atoms share the space.", "Our own script averages the atoms' charges, and gives any maximum of the density on a bond between two like atoms of a non-metal or metalloid to those atoms.", "Electrons between the atoms, as in an electride, count as an atom's unless the density has a maximum there."], "values": {"mean_charges_e": {"Sc": 1.7, "C": -2.29, "O": -1.55, "S": -1.48}, "mean_basin_volumes_Å3": {"Sc": 10.0, "C": 17.6, "O": 14.2, "S": 22.8}}, "structure": {"cell": {"a": 5.906, "b": 3.421, "c": 6.134, "beta": 108.67}, "sites": [["Sc", "2m", 0.2542, 0, 0.7906], ["Sc", "2n", 0.2297, 0.5, 0.2084], ["C", "1a", 0, 0, 0], ["O", "1e", 0.5, 0.5, 0], ["S", "1f", 0, 0.5, 0.5], ["S", "1g", 0.5, 0, 0.5]], "relaxed_in": "r²SCAN", "starting_structure": "a calculated one from the Alexandria database"}, "ground_state": {"method": "r²SCAN", "program": "our DFT code", "energy_above_hull_meV_per_atom": 67, "magnetic_order": "none"}, "run_times": {"this_property": ["Our DFT code, r²SCAN single point with Bader charges (8 atoms, 770 k-points): 10 s on 16 vCPUs (AMD EPYC)."]}}